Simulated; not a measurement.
{"formula": "Mg30ZnNbO32", "space_group": "P4/mmm", "property": "magnetic ground state among collinear orders", "method": {"name": "r²SCAN", "program": "dft", "known_error": "On insulators without a U in our tests, it told rightly whether a magnet has a net moment or is an antiferromagnet in 124 of 135, missed measured ordered moments by 0.4 μB on average, and gave an order to 9 of 22 that really have none. Its competing phases and elements may have used any of our builds. Put on one zero, their energies agreed within 0.13 meV per atom in nine of ten, but about one magnetic run in fifty ended in another state."}, "notes": ["The moments are spins alone, and a site's is that within a sphere whose radius is about 0.4 of its atom's shortest bond. That holds only a third to three quarters of a 4d or 5d ion's spin.", "A label such as O2 counts that element's sites, in the structure's order."], "caution": "Some of these results are doubtful; see the notes after them.", "values": {"magnetic_order": "ferromagnetic", "kind_of_order_is_decided_in_this_method": false, "net_moment_μB_per_formula_unit": 3.0, "magnetisation_T": 0.058, "site_moments_μB": {"Nb": 1.43, "O2": 0.05, "O7": 0.04}, "list_of_orders": [{"order": "spins opposed in 1/3 of the Nb–Nb pairs at 8.45 Å", "energy_meV_per_magnetic_atom": -0.1}, {"order": "spins opposed in all of the Nb–Nb pairs at 8.45 Å", "energy_meV_per_magnetic_atom": -0.1}, {"order": "spins opposed in 2/3 of the Nb–Nb pairs at 8.45 Å", "energy_meV_per_magnetic_atom": -0.1}, {"order": "parallel spins", "energy_meV_per_magnetic_atom": 0}]}, "structure": {"cell": {"a": 8.454, "c": 8.448}, "sites": [["Mg", "1a", 0, 0, 0], ["Mg", "1b", 0, 0, 0.5], ["Mg", "2e", 0, 0.5, 0.5], ["Mg", "2f", 0, 0.5, 0], ["Mg", "4j", 0.2499, 0.2499, 0], ["Mg", "4k", 0.248, 0.248, 0.5], ["Mg", "8s", 0.2498, 0, 0.2497], ["Mg", "8t", 0.2477, 0.5, 0.2478], ["Zn", "1c", 0.5, 0.5, 0], ["Nb", "1d", 0.5, 0.5, 0.5], ["O", "2g", 0, 0, 0.2497], ["O", "2h", 0.5, 0.5, 0.2385], ["O", "4i", 0, 0.5, 0.2488], ["O", "4l", 0.2492, 0, 0], ["O", "4m", 0.2483, 0, 0.5], ["O", "4n", 0.2448, 0.5, 0], ["O", "4o", 0.2376, 0.5, 0.5], ["O", "8r", 0.2504, 0.2504, 0.25]], "relaxed_in": "r²SCAN", "starting_structure": "a calculated one from the Materials Project"}, "ground_state": {"method": "r²SCAN", "program": "dft", "energy_above_hull_meV_per_atom": 64}, "notes_on_the_results": {"notes": ["By their coarse meshes of k-points, the list's energies can be several meV off.", "The magnetic order is undecided, since the lowest states are too close to rank with confidence. One of them has opposed spins and no net moment, and the values are for another. The spins lie 8.4 Å or more apart and hardly couple, so they would be paramagnetic at all but the lowest temperatures.", "No state is clearly lower than this one, of those found from seven collinear starts. The list's distances and energies, per Nb, are from rougher runs with fewer k-points, on the structure relaxed from parallel spins. With the full k-points, and relaxed only where that promised a gain, the best other state lies 0.1 meV per Nb lower. That is so slight that parallel spins are shown by convention. The gap depends on the order: in r²SCAN and on the same k-points, another state, with opposed spins and no net moment, has a gap that is 0.08 eV wider. The list leaves out the state without moments, which lies at +1925.", "Other spin states of Nb were relaxed from the one that is given, of a net 3 μB per Nb, with any net moment held. They kept its symmetry, so another distortion could lower them. The state of 1 μB lies 707 meV per Nb higher.", "Without a U, the gap in r²SCAN of a compound with moments on an open d shell can be several times too narrow."]}}